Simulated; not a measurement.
{"formula": "Hf3TiO8", "space_group": "I-42m", "property": "point defect", "of": {"defect": "interstitial O"}, "method": {"name": "r²SCAN supercell at one k-point, searched from several starting structures in PBEsol, corrected for its size, and set against HSE06's band edges", "program": "VASP 6.6.1, with our DFT code for the band edges and the permittivity, and pydefect 0.10.1 for the correction", "known_error": "This sort of defect wasn't checked systematically, but donors' levels deeper than 0.1 eV were 0.4 eV from measured ones on average, and anion vacancies' 0.6 eV; formation energies were 0.5 eV off for Schottky and Frenkel pairs, nearly all in halides, and a like calculation of neutral oxygen vacancies was 0.8 eV off."}, "notes": ["Charges from +4 to −2 were calculated, in a supercell of 60 atoms whose images lie 9.5 Å apart. There, at one mean-value k-point, away from Γ, VASP relaxed 23 defect structures with PBEsol, and then, with r²SCAN, the best at each charge that the defect held. A relaxation stops, often at its first step in the second functional, once it is predicted to gain under 4 meV more in the first or 8 meV in the second, and that gain is counted. One that runs out of steps may have up to 50 meV left. The size correction (after Kumagai and Oba) uses a static permittivity of 17 to 56 by axis.", "Each charge's spin was chosen in PBEsol, at a k-point that splits degenerate levels, so a higher one may be the true one. Only its likeliest places were calculated, so a lower one may have been missed. Only the nearest neighbours are listed, so longer bonds may be left out. In such a compound of Ti, HSE06's gap may be too wide as well as too narrow, and the levels' depths err with it. The edges' error also passes into the formation energies of charged states, and of those with a shallow or localised carrier.", "The remaining notes are on the crystal's structure and ground state.", "In a wide-gap oxide of Ti, V, Nb, Ta, Mo or W, the gap in r²SCAN is typically 0 to 15% below the measured edge of absorption, by our tests."], "caution": "Some of these results are doubtful; see the notes after them.", "values": {"host_band_gap_eV": 5.16, "stable_charges": null, "transition_levels": [{"charges": "+3/+2", "above_valence_band_eV": null, "below_conduction_band_eV": null}, {"charges": "+2/0", "above_valence_band_eV": null, "below_conduction_band_eV": null}, {"charges": "0/-2", "above_valence_band_eV": 2.39, "below_conduction_band_eV": 2.77}], "formation_energy_with_fermi_level_at_valence_band_top_eV": {"+3": -0.1, "+2": null, "+1": 2.06, "0": 2.94, "-1": 5.51, "-2": 7.72}, "formation_energy_with_fermi_level_in_mid_gap_eV": 2.56, "growth_for_these_energies": {"favours_the_defect": "most", "chemical_potentials_from_elements_at_0_K_eV": {"O": -1.1}, "in_equilibrium_with": ["the phases into which the crystal would decompose, in its place", "O₂ gas at 1000 K and 1 bar"]}, "opposite_growth": {"chemical_potentials_from_elements_at_0_K_eV": {"O": -4.0}, "in_equilibrium_with": ["the phases into which the crystal would decompose, in its place", "solid HfO₂ from the Materials Project", "solid Ti₅O₉"], "adds_to_formation_energy_eV": 2.9}, "unpaired_electrons": {"+3": 1, "+2": 0, "0": 0, "-2": 0}, "capture_of_a_carrier": {"charge_before": 0, "captures": "electron", "zero_phonon_line_eV": 2.59, "relaxation_energy_eV": 2.21, "mean_phonon_energy_meV": null, "huang_rhys_factor": null, "classical_barrier_to_nonradiative_capture_eV": null, "emission_peak_if_radiative_eV": null, "emission_width_at_300_K_eV": null}}, "structure": {"cell": {"a": 5.012, "c": 10.408}, "sites": [["Hf", "2a", 0, 0, 0], ["Hf", "4d", 0, 0.5, 0.25], ["Ti", "2b", 0, 0, 0.5], ["O", "8i", 0.208, 0.208, 0.1572], ["O", "8i", 0.2238, 0.2238, 0.4084]], "relaxed_in": "r²SCAN", "starting_structure": "an ordered model of a disordered alloy, made by putting other elements into a structure from the Materials Project or the Crystallography Open Database and relaxing it with the learned potential PET-OMat"}, "ground_state": {"method": "r²SCAN", "program": "our DFT code", "energy_above_hull_meV_per_atom": 35, "magnetic_order": "none"}, "repeats": [{"of": "the study of a defect", "report": ["Where the record gives no value, any figure that this repeat has for it isn't a value either.", "With r²SCAN, our DFT code recomputed the charge states that are stable or nearly so, on VASP's structures, with its own PAW files and elemental energies. The conditions of growth, the permittivity and HSE06's shift of the band edges weren't recomputed. Our DFT code's orbitals weren't examined, so VASP's runs decide which states count, and which of them move with a band edge. VASP's values are in brackets. Counting from the valence-band top, it has (+4/+3) at 0.27 eV (0.23 eV); (+3/0) at 1.05 eV (1.01 eV); (0/−2) at 2.40 eV (2.39 eV). The defect's formation energy in mid-gap is 2.58 eV (2.56 eV), and its cost there from its element is 1.48 eV (1.46 eV), and its emission peaks at 0.37 eV (0.38 eV). The band is 0.81 eV wide (0.81 eV) at 300 K, but that keeps the phonons' energy from VASP's forces. The light is that of the transition that was picked from VASP's levels, and its relaxation is 2.20 eV (2.21 eV).", "The repeat doesn't remove any doubt that the notes give."], "run_times": {"this_calculation": ["Our DFT code, r²SCAN single point, 9 runs (1 k-point): from 18 s (61 atoms, charged cell) to 67 s (61 atoms, spin-polarised, charged cell) on 4 vCPUs (AMD EPYC), summing to 4.6 min.", "pydefect, finite-size charge corrections, 7 runs: 2 to 5 s each on 4 vCPUs (AMD EPYC), summing to 18 s.", "Our DFT code, r²SCAN single point with band energies (12 atoms, 147 k-points, bands at 26 k-points): 18 s on 4 vCPUs (AMD EPYC).", "Together these used 21 vCPU-minutes."]}}], "notes_on_the_results": {"notes": ["Aligned by the mean electrostatic potential, HSE06's valence-band top lies 0.67 eV below r²SCAN's, and its conduction-band bottom 0.64 eV above r²SCAN's, whose gap is 3.84 eV with the supercell's settings. These values leave out spin–orbit coupling, which hardly changes the ground state's gap. Unless it is said below, a deep level stays put while those edges move, so its depth changes by that edge's shift.", "The level (0/−2) takes more than one electron at once (negative U), and there the charge −1 lies 0.18 eV higher.", "At a charge of −2, it has 1 Ti at 1.94 Å, 2 Hf at 2.09 to 2.14 Å and 2 O at 2.26 to 2.35 Å, and one O atom has moved 1.2 Å away from it. At a charge of 0, it has 1 O at 1.48 Å. At a charge of +3, with one unpaired electron and 65% of the atoms' spin on two O, it has 1 O at 1.36 Å, and one O atom has moved 1.4 Å away from it. At a charge of +4, it has 1 O at 1.36 Å, and one O atom has moved 1.4 Å away from it.", "At a charge of +2 it or the atoms near it can rearrange, but the best such structure that was found misses being stable by 0.26 eV where it comes nearest: it has 1 O at 1.50 Å, and one O atom has moved 1.1 Å away from it.", "These energies put the crystal 35 meV per atom above its competing phases of other formulas, so it is taken as level with them, which narrows the chemical potentials' range or fixes them. From its element at 0 K, whatever else that would form, it costs 1.10 eV less.", "At a charge of 0 the defect can capture an electron from the conduction-band bottom, which frees 2.59 eV. The atoms then rearrange, by 16.2 amu^½ Å in mass-weighted distance, and give 2.21 eV to phonons, so the emission peaks at 0.38 eV. Of that relaxation, 0.20 eV is the correction for the cell's size, mostly for the ions' polarisation beyond it. The motion and its forces are only those within the cell. An atom moves by 1.5 Å or more, so that distance is too long if a like site lies nearer. By the forces that set off that motion, the phonons' mean energy is 18 meV, and so the Huang–Rhys factor is 120. That makes the band 0.48 eV wide at half its height in the cold, and 0.81 eV at 300 K. The two states' parabolas cross 0.02 eV up, which is the classical barrier to capture without light. Any error in HSE06's gap passes into these energies. This capture is at the level (0/−1), 2.57 eV above the valence-band top and 2.59 eV below the conduction-band bottom. That isn't among the levels above, since the state at a charge of −1 misses being stable by 0.18 eV where it comes nearest. In that state, with one unpaired electron and 85% of the atoms' spin on two O, it has 2 O at 1.95 to 2.35 Å, 1 Ti at 1.97 Å and 2 Hf at 2.15 to 2.19 Å, and one O atom has moved 1.0 Å away from it. One pair of parabolas doesn't describe so long a move, so the phonons' energy, the Huang–Rhys factor and the barrier can't be trusted. By these energies so much of what the capture frees goes to phonons that it would hardly give light, so its peak and width are only for information. The electron is taken from its band's edge, though by this method it first traps itself in this crystal, by 0.86 eV, which would lower the zero-phonon line by as much. In our tests in GaN, this method's emission peaks were 0.15 to 0.9 eV too low.", "At a charge of +4, but for the move of the valence-band top to HSE06's, holes are bound hardly more deeply than in the perfect crystal, if at all, and may lie on the host. So that charge isn't counted. The closed shell at a charge of +2 came out unstable beside a stable open one, from whose structure it wasn't started. So a lower form or spin of it may have been missed, and its energy and levels aren't settled. Whether a charge more positive than +3 is stable isn't known, since that turns on an energy that this method can't give.", "These numbers aren't settled, and are only for information. The charges that came out stable are +4, +3, 0 and −2. With the Fermi level at the valence-band top, the formation energy came out at −0.33 eV at a charge of +4 and 1.17 eV at +2. Counted from the valence-band top, the runs put the level (+4/+3) at 0.23 eV and the level (+3/0) at 1.01 eV.", "O₂ is taken as no richer than at 1000 K and 1 bar, and all else is at 0 K. With the Fermi level less than 0.03 eV above the valence-band top, or less than 1.30 eV below the conduction-band bottom, its energy is below zero, so it would form until it had pushed the Fermi level back."]}, "run_times": {"this_property": ["Our DFT code, HSE06 single point with band energies (12 atoms, 75 k-points, bands at 5 k-points): 58 s on 16 vCPUs (AMD EPYC).", "Our DFT code, r²SCAN single point with band energies (12 atoms, 147 k-points, bands at 4 k-points): 11 s on 4 vCPUs (AMD EPYC).", "Our DFT code, r²SCAN DFPT Γ-point phonons, permittivity and Born charges with their ground state (12 atoms, 75 k-points, 75-point k-mesh for the density and further k-points of its own for the field's response): 20 s on 16 vCPUs (AMD EPYC).", "Our DFT code, r²SCAN DFPT Γ-point phonons with their ground state (12 atoms, 288 k-points): 49 s on 16 vCPUs (AMD EPYC).", "pydefect, finite-size charge corrections, 26 runs: 1 to 3 s each on 4 vCPUs, summing to 53 s.", "Its runs, timed or not, include those on the perfect crystal, and any on an element, but not those behind its hull of competing phases."]}}